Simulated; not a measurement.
{"formula": "NaMn5S8", "space_group": "P1", "property": "magnetic ground state among collinear orders", "method": {"name": "r²SCAN", "program": "dft", "known_error": "On insulators without a U in our tests, it told rightly whether a magnet has a net moment or is an antiferromagnet in 124 of 135, missed measured ordered moments by 0.4 μB on average, and gave an order to 9 of 22 that really have none. Its competing phases and elements may have used any of our builds. Put on one zero, their energies agreed within 0.13 meV per atom in nine of ten, but about one magnetic run in fifty ended in another state."}, "notes": ["The moments are spins alone, and a site's is that within a sphere whose radius is about 0.4 of its atom's shortest bond.", "A label such as Mn4 counts that element's sites, in the structure's order."], "caution": "Some of these results are doubtful; see the notes after them.", "values": {"magnetic_order": "antiferromagnetic", "kind_of_order_is_decided_in_this_method": true, "net_moment_μB_per_formula_unit": 0.0, "site_moments_μB": {"Mn4": [3.57, -3.57], "Mn2": [3.58, -3.58], "Mn1": [3.57, -3.57], "Mn3": [3.54, -3.54], "Mn5": [3.52, -3.52], "S6": [0.05, -0.05], "S5": [0.06, -0.06]}, "list_of_orders": [{"order": "the ground state's order (spins opposed in all of the Mn1–Mn5 pairs at 3.17 Å, all of the Mn2–Mn3 pairs at 3.19 Å, all of the Mn3–Mn5 pairs at 3.22 Å, all at 3.34 Å, none of the Mn3–Mn4 pairs at 4.54 Å, none of the Mn4–Mn5 pairs at 4.59 Å and none of the Mn2–Mn5 pairs at 4.80 Å)", "energy_meV_per_magnetic_atom": -69}, {"order": "spins opposed in all of the Mn1–Mn5 pairs at 3.17 Å, none of the Mn2–Mn3 pairs at 3.19 Å, all of the Mn3–Mn5 pairs at 3.22 Å, all at 3.34 Å, all of the Mn3–Mn4 pairs at 4.54 Å, none of the Mn4–Mn5 pairs at 4.59 Å and all of the Mn2–Mn5 pairs at 4.80 Å", "energy_meV_per_magnetic_atom": -50}, {"order": "spins opposed in all of the Mn1–Mn5 pairs at 3.17 Å, all of the Mn2–Mn3 pairs at 3.19 Å, all of the Mn3–Mn5 pairs at 3.22 Å, none at 3.34 Å, none of the Mn3–Mn4 pairs at 4.54 Å, none of the Mn4–Mn5 pairs at 4.59 Å and all of the Mn2–Mn5 pairs at 4.80 Å", "energy_meV_per_magnetic_atom": -44}, {"order": "parallel spins", "energy_meV_per_magnetic_atom": 0}]}, "structure": {"cell": {"a": 3.701, "b": 8.567, "c": 8.908, "alpha": 106.08, "beta": 94.61, "gamma": 93.8}, "sites": [["Na", "1a", 0, 0, 0], ["Mn", "1a", 0.0852, 0.5099, 0.7423], ["Mn", "1a", 0.1774, 0.4193, 0.3459], ["Mn", "1a", 0.3446, 0.8069, 0.4625], ["Mn", "1a", 0.6316, 0.4673, 0.0457], ["Mn", "1a", 0.8973, 0.126, 0.6276], ["S", "1a", 0.034, 0.3168, 0.8829], ["S", "1a", 0.2233, 0.6147, 0.2083], ["S", "1a", 0.323, 0.3044, 0.5527], ["S", "1a", 0.4392, 0.9812, 0.7131], ["S", "1a", 0.603, 0.2719, 0.19], ["S", "1a", 0.6557, 0.6558, 0.8952], ["S", "1a", 0.8133, 0.9484, 0.3814], ["S", "1a", 0.9319, 0.6211, 0.5348]], "relaxed_in": "r²SCAN", "starting_structure": "a calculated one from the Alexandria database"}, "ground_state": {"method": "r²SCAN", "program": "dft", "energy_above_hull_meV_per_atom": 29}, "notes_on_the_results": {"notes": ["By their coarse meshes of k-points, the list's energies can be several meV off.", "The crystal's relaxation began in space group C2/m with 14 atoms in the primitive cell, and didn't keep that symmetry.", "Spins are opposed in all of the Mn1–Mn5 pairs at 3.17 Å and in all of the Mn2–Mn3 pairs at 3.19 Å. The spins form alternating (001) layers, 1.0 to 2.6 Å apart.", "This is the lowest state found from 59 collinear starts. The list's distances and energies, per Mn, are from rougher runs with fewer k-points, on one structure close to the final one. With the two compared states relaxed and with the full k-points, this state lies 56 meV per Mn below parallel spins. The list leaves out further states.", "Parallel spins end 12.1 meV per Mn lower from a later start than from their first one, which may come from another structure, other moments or another filling of the orbitals.", "Calculated moments can open a gap as narrow as this crystal's in one that is really a metal, as r²SCAN's do in TaSe₂, though a real gap may also be wider."]}}